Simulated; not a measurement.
{"formula": "CaP3", "space_group": "C2/m", "property": "effective masses", "method": {"name": "r²SCAN without spin–orbit coupling or phonons, as the bare bands' conductivity masses, averaged over each edge's carriers at 300 K", "program": "The DFT code and BoltzTraP2 26.3.1"}, "notes": ["A carrier's mass is the harmonic mean over directions.", "The distance to the next band is the least at one k-point, among the states within 0.1 eV of the edge.", "Coordinates of k are in the reciprocal axes of the conventional cell."], "caution": "Some of these results are doubtful; see the notes after them.", "structure": {"cell": {"a": 11.164, "b": 7.314, "c": 8.319, "beta": 105.99}, "sites": [["Ca", "4i", 0.0433, 0, 0.2334], ["Ca", "4i", 0.2977, 0, 0.7219], ["P", "4i", 0.3223, 0, 0.3392], ["P", "4i", 0.422, 0, 0.1397], ["P", "8j", 0.1013, 0.2554, 0.5205], ["P", "8j", 0.1491, 0.2469, 0.9925]], "relaxed_in": "r²SCAN", "starting_structure": "a guess, made by putting other elements into another crystal's structure, and relaxing or resizing it with learned potentials"}, "values": {"electron_mass_mₑ": 0.36, "electron_masses_by_direction_mₑ": {"at 7° from a": 0.19, "along b": 0.48, "at 7° from the normal to the ab plane": 1.1}, "electron_density_of_states_mass_mₑ": 0.44, "effective_density_of_conduction_states_at_300_K_per_cm3": 7.2e+18, "conduction_bottom_at": "zone-boundary point k = (1, 0, −0.5)", "distance_to_the_next_conduction_band_eV": 0.52, "hole_mass_mₑ": 0.51, "hole_masses_by_direction_mₑ": {"along b": 0.22, "at 11° from the normal to the ab plane": 0.9, "at 11° from a": 5.3}, "hole_density_of_states_mass_mₑ": 0.92, "effective_density_of_valence_states_at_300_K_per_cm3": 2.2e+19, "valence_top_at": "Γ", "distance_to_the_next_valence_band_eV": 0.67}, "ground_state": {"method": "r²SCAN", "program": "dft", "energy_above_hull_meV_per_atom": 16, "magnetic_order": "none"}, "notes_on_the_results": {"notes": ["The gap of these bands, 0.30 eV, is well under HSE06's with spin–orbit coupling, 0.66, so a light band's mass is probably too light.", "The remaining notes are on the crystal's structure and ground state.", "The crystal lies 16 meV per atom above another structure of this formula, one from the Materials Project in space group P-1.", "In r²SCAN, a gap as narrow as this crystal's is often half the real one, or less."], "on_the_method": {"known_error": "These bands' gap is far from HSE06's, which our tests don't cover, and a light band's mass can then be off by a factor of two or more."}}, "run_times": {"this_property": ["r²SCAN single point with band energies, 6 runs (16 atoms, 75 k-points): from 9 s (bands at 55 k-points) to 17 s (bands at 320 k-points) on 16 vCPUs (AMD EPYC), summing to 82 s.", "BoltzTraP2, band interpolation and Boltzmann transport (16 atoms, 2 bands, 588 irreducible k-points): 19 s on 4 vCPUs (AMD EPYC).", "Together these used 23 vCPU-minutes."]}}